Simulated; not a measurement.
{"formula": "KSbF6", "space_group": "Ia-3", "property": "electric field gradients and quadrupole couplings", "method": {"name": "r²SCAN", "program": "dft", "known_error": "In our tests on 74 crystals, 83 quadrupole couplings of various elements lay typically 10% from the measured ones, and within 25% four times in five, though small ones can be far off."}, "notes": ["The gradients are for atoms at rest. Vzz is the tensor's principal value of largest size. A coupling is the size of eQVzz/h, for the isotope's tabulated quadrupole moment Q (Stone, IAEA, INDC(NDS)-0833, 2021).", "Spin–orbit coupling is left out, which can move the gradients at and beside Sb. In our tests it moved some heavy elements' by next to nothing, and Bi's in Bi₂Se₃ by over half.", "The remaining notes are on the crystal's structure and ground state.", "The gap of a halide in r²SCAN is typically 25 to 35% too narrow, by our tests."], "values": {"sites": {"K": {"Vzz_1e21_V_per_m2": 2.47, "asymmetry": 0.0, "isotope": "39K", "quadrupole_coupling_size_MHz": 3.61, "highest_NQR_line_MHz": 1.8}, "Sb": {"Vzz_1e21_V_per_m2": -0.87, "asymmetry": 0.0, "Vzz_axis": "along ⟨111⟩", "isotope": "121Sb", "quadrupole_coupling_size_MHz": 11.4, "highest_NQR_line_MHz": 3.43}, "F": {"Vzz_1e21_V_per_m2": 15.4, "asymmetry": 0.04}}}, "structure": {"cell": {"a": 10.147}, "sites": [["K", "8a", 0, 0, 0], ["Sb", "8b", 0.25, 0.25, 0.25], ["F", "48e", 0.109, 0.1426, 0.3088]], "relaxed_in": "r²SCAN", "starting_structure": "a calculated one from the Materials Project"}, "ground_state": {"method": "r²SCAN", "program": "dft", "energy_above_hull_meV_per_atom": 0, "magnetic_order": "none"}, "notes_on_the_results": {"notes": ["Among the atoms of Sb, Vzz lies along 4 different directions.", "By Löwdin's projections, Sb's p orbital along the axis of Vzz holds 0.49 electrons, and the two across it 0.48 each on average. These counts move charge from anions to cations, so they compare only between sites with like neighbours, and to about 0.03 electron. In our tests an imbalance of under 0.2 electron followed the gradient poorly."]}, "run_times": {"this_property": ["r²SCAN single point with electric field gradients (32 atoms, 5×5×5 k-mesh): 8 s on 16 vCPUs (AMD EPYC).", "r²SCAN single point (32 atoms, 5×5×5 k-mesh): 10 s on 16 vCPUs (AMD EPYC).", "Together these used 4.8 vCPU-minutes."]}}